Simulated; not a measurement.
{"formula": "Ti2VMo", "space_group": "F-43m", "property": "orbital make-up of the electronic states", "method": {"name": "r²SCAN, with Löwdin's projections of the states", "program": "our DFT code", "known_error": "In our tests on 61 crystals, our DFT code and VASP agreed within 0.05 eV on a centre and 1 point on a share nine times in ten, but another choice of orbitals often changes a share by 10 to 60% of itself, and typically moves a centre by 0.1 eV, or by 0.3 for an early metal's d and 0.7 for a metal's p."}, "notes": ["Our DFT code projects the states on free atoms' orbitals, made orthogonal by Löwdin's method, and our own script averages over energy, so counts and shares are approximate.", "A shell's centre is the mean energy of the middle 80% of its filled states, over all its element's atoms, and its marks are the means around their 10% and 90% points. Its count includes its share of the bonds, so a formally empty shell has one too.", "Energies are from the Fermi level, and states are counted down to −17 eV. A shell may have gaps between its marks, so its centre is a mean and needn't be a level. Weight in a distant band can pull a mark far out, and the centre too.", "Densities of states are of both spins, and are converged to about 5%, except beside narrow peaks and in dips. Those at the Fermi level are averaged over about 0.1 eV, so beside a steep edge they take in its tail.", "The rest of the states lies in shells that aren't named, such as most elements' outer s, or in no orbital, as between the atoms. Most metals' empty p shells aren't projected on, so their neighbours' counts and shares take in part of that weight.", "The remaining notes are on the crystal's structure and ground state.", "r²SCAN can give a metal moments that are too large, or that the real one lacks, and can choose the wrong order."], "values": {"filled_shells": {"Ti 3d": {"electrons_per_atom": 2.9, "centre_eV": -1.45, "lower_mark_eV": -3.0, "upper_mark_eV": -0.2}, "V 3d": {"electrons_per_atom": 3.9, "centre_eV": -1.56, "lower_mark_eV": -2.9, "upper_mark_eV": -0.4}, "Mo 4d": {"electrons_per_atom": 5.5, "centre_eV": -1.85, "lower_mark_eV": -3.1, "upper_mark_eV": -0.7}}, "states_at_the_fermi_level_per_eV_per_atom": 1.19, "mean_states_per_eV_per_atom_in_ranges_from_the_fermi_level": {"−1.5 to 0 eV": 1.33, "−0.3 to 0 eV": 1.25, "0 to 0.3 eV": 1.06, "0 to 1.5 eV": 0.94}, "shares_at_the_fermi_level_percent": {"Ti 3d": 47, "V 3d": 22, "Mo 4d": 13, "the rest": 17}, "states_at_the_fermi_level_per_eV_per_atom_of_its_element": {"Ti 3d": 1.13, "V 3d": 1.07, "Mo 4d": 0.64}}, "structure": {"cell": {"a": 6.318}, "sites": [["Ti", "4a", 0, 0, 0], ["Ti", "4c", 0.25, 0.25, 0.25], ["V", "4b", 0.5, 0.5, 0.5], ["Mo", "4d", 0.75, 0.75, 0.75]], "relaxed_in": "r²SCAN", "starting_structure": "a calculated one from the Open Quantum Materials Database"}, "ground_state": {"method": "r²SCAN", "program": "our DFT code", "energy_above_hull_meV_per_atom": 62, "magnetic_order": "ferrimagnetic"}, "notes_on_the_results": {"notes": ["Within 1.5 eV of the Fermi level the density of states, per eV and atom and averaged over about 0.1 eV, is highest (1.79) at the lower end of that range. Within 1.5 eV of the Fermi level it is lowest (0.75) at +1.10 eV."]}, "run_times": {"this_property": ["Our DFT code, r²SCAN single point with density of states (4 atoms, 10×10×10 k-mesh, 18×18×18 k-mesh for the density of states, spin-polarised): 46 s on 4 vCPUs (AMD EPYC)."]}}